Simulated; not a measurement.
{"formula": "Li", "space_group": "Im-3m", "property": "the elastic constants, and the bulk, shear and Young's moduli", "method": {"name": "small strains, starting from the crystal as relaxed in RPBE", "program": "our DFT code", "run_in": "RPBE", "as_run": ["Our DFT code strained the relaxed crystal, in RPBE."], "in_general": "The cell is strained slightly along each independent direction, its atoms are relaxed, and the elastic constants are read from the stresses, in the ground state's own method and magnetic order. The moduli are Hill's means for a dense polycrystal at 0 K. They say how a perfect crystal gives at first, and nothing of when it yields or breaks. Our DFT code, VASP or ABINIT gives the forces and stresses, and our own scripts fit the constants to them. Outside our DFT code they also relax the atoms, and they correct VASP's stress for its cutoff."}, "notes": ["Our DFT code strained the relaxed crystal, in RPBE."], "caution": "Some of these results are doubtful; see the notes after them.", "structure": {"cell": {"a": 3.48}, "sites": [["Li", "2a", 0, 0, 0]], "relaxed_in": "RPBE", "starting_structure": "a measured one from the Crystallography Open Database"}, "values": {"bulk_modulus_in_GPa": 13, "shear_modulus_in_GPa": 5, "Young's_modulus_in_GPa": 12}, "notes_on_the_results": {"notes": ["Elastic constants in GPa (atoms relaxed under strains of about 2%): C₁₁ = 14.5, C₁₂ = 12.7, C₄₄ = 11.1.", "A polycrystal, by Hill's mean: bulk modulus 13.3 GPa, shear modulus 4.5 GPa, Young's modulus 12.2 GPa, Poisson's ratio 0.35. The crystal is so anisotropic that the mean is only a rough guide, since Reuss's and Voigt's bounds put the shear modulus between 2.0 and 7.0 GPa."]}, "run_times": {"this_calculation": ["Our DFT code, RPBE relaxation in a fixed cell for the elastic constants, 2 runs (1 atom, 27×27×27 k-mesh, 1 step): 3 to 4 s each on 4 vCPUs (AMD EPYC)."]}}